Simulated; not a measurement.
{"formula": "Si3N4", "space_group": "P6_3/m", "property": "point defect", "of": {"defect": "Fe on Si's site"}, "method": {"name": "HSE06 supercell at one k-point, with the atoms relaxed from where r²SCAN left them after a search in PBEsol, and corrected for its size", "program": "VASP 6.6.1, with our DFT code for the band gap and the permittivities, and pydefect 0.10.1 for the correction", "known_error": "Twelve levels of V to Ni in five semiconductors, none an oxide or halide, lay 0.2 eV too near the valence band on average and up to 0.75; those tests had no relaxation in the hybrid."}, "notes": ["The remaining notes are on the crystal's structure and ground state.", "The gap in r²SCAN is typically 20 to 30% too narrow, by our tests."], "caution": "Some of these results are doubtful; see the notes after them.", "values": {"stable_charges": null, "transition_levels": null}, "structure": {"cell": {"a": 7.606, "c": 2.906}, "sites": [["Si", "6h", 0.1755, 0.4061, 0.25], ["N", "2c", "1/3", "2/3", 0.25], ["N", "6h", 0.3303, 0.2991, 0.25]], "relaxed_in": "r²SCAN", "starting_structure": "a measured one from the Crystallography Open Database"}, "ground_state": {"method": "r²SCAN", "program": "our DFT code", "energy_above_hull_meV_per_atom": 0, "magnetic_order": "none"}, "notes_on_the_results": {"notes": ["Charges from +2 to −4 were calculated, in a supercell of 84 atoms whose images lie 9.6 Å apart. There, at one mean-value k-point, away from Γ, VASP relaxed 46 defect structures with PBEsol, and then, with r²SCAN, the best at each charge that the defect held. A relaxation stops, often at its first step in the second functional, once it is predicted to gain under 4 meV more in the first or 8 meV in the second, and that gain is counted. One that runs out of steps may have up to 50 meV left. The size correction (after Kumagai and Oba) uses a static permittivity of 7.7.", "VASP then relaxed the perfect cell and seven of the defect's structures in HSE06, on the same lattice. The perfect cell's atoms hardly moved. The valence-band top is the perfect cell's highest level, moved by r²SCAN's step from its k-point to the true top, and the gap of 5.8 eV is HSE06's by our DFT code.", "With r²SCAN, VASP also ran the states that are stable or nearly so in a larger supercell, of 168 atoms whose images lie 13.2 Å apart, but at a charge of +2, a carrier that was held in the first cell didn't stay localised there. So they all keep the first cell's energies, of which that state's is less sure than usual.", "Its levels in HSE06 aren't settled, since not every run finished soundly.", "Counting from the valence-band top, the study from r²SCAN's energies, in the same gap, has (+1/0) at 0.49 eV; (0/−1) at 1.24 eV; (−1/−2) at 4.03 eV.", "These further numbers aren't settled. By HSE06's own states, at +1, 0, −1, −2, −3 and −4, (0/−1) lies 0.60 eV above the valence-band top, and (−1/−2) lies 2.09 eV below the conduction-band bottom."]}, "run_times": {"this_property": ["Our DFT code, r²SCAN single point (14 atoms, 72 k-points): 5 s on 4 vCPUs (AMD EPYC).", "Our DFT code, HSE06 single point with band energies (14 atoms, 63 k-points, bands at 6 k-points): 34 s on 16 vCPUs (AMD EPYC).", "Our DFT code, r²SCAN single point with band energies (14 atoms, 160 k-points, bands at 4 k-points): 6 s on 4 vCPUs (AMD EPYC).", "Our DFT code, r²SCAN DFPT Γ-point phonons, permittivity and Born charges with their ground state (14 atoms, 72 k-points, 72-point k-mesh for the density and further k-points of its own for the field's response): 18 s on 16 vCPUs (AMD EPYC).", "pydefect, finite-size charge corrections, 52 runs: 2 to 4 s each on 4 vCPUs, summing to 2.0 min.", "Its runs, timed or not, include those on the perfect crystal, and the semilocal search for the defect's structures."]}}